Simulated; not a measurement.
{"formula": "SrCu2GeP", "space_group": "I4mm", "property": "Bader charges", "method": {"name": "r²SCAN, with Bader's analysis of the density", "program": "our DFT code", "known_error": "In our tests on over 100 crystals, our DFT code's and VASP's mean charges of an element differed by 0.01 e in the median, and by about 0.3 e at most, in perchlorates, where our DFT code's match a calculation with all the electrons."}, "notes": ["A Bader charge is not an oxidation state: in a salt it's usually smaller, and in an alloy it also counts how the atoms share the space.", "Our own script averages the atoms' charges, and gives any maximum of the density on a bond between two like atoms of a non-metal or metalloid to those atoms.", "Electrons between the atoms, as in an electride, count as an atom's unless the density has a maximum there."], "values": {"mean_charges_e": {"Sr": 1.38, "Cu": 0.03, "Ge": -0.44, "P": -1.0}, "mean_basin_volumes_Å3": {"Sr": 17.2, "Cu": 14.2, "Ge": 20.1, "P": 21.4}}, "structure": {"cell": {"a": 4.159, "c": 10.081}, "sites": [["Sr", "2a", 0, 0, 0], ["Cu", "4b", 0, 0.5, 0.2452], ["Ge", "2a", 0, 0, 0.3747], ["P", "2a", 0, 0, 0.6201]], "relaxed_in": "r²SCAN", "starting_structure": "a calculated one from the Open Quantum Materials Database"}, "ground_state": {"method": "r²SCAN", "program": "our DFT code", "energy_above_hull_meV_per_atom": 35, "magnetic_order": "none"}, "run_times": {"this_property": ["Our DFT code, r²SCAN single point with Bader charges (5 atoms, 972 k-points): 16 s on 4 vCPUs (AMD EPYC)."]}}